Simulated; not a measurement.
{"material": "perovskite CaTiO₃, as a (110) film at +2% biaxial strain", "wanted": "its permittivity, soft modes and gap, as a capacitor's dielectric", "series": ["perovskite ATiO₃, as a (110) film at +2% biaxial strain: A changes", "perovskite CaTiO₃, as a (hkl) film at +2% biaxial strain: the film's plane changes", "perovskite CaTiO₃, as a (110) film under biaxial strain: the strain changes", "perovskite CaMO₃, as a (110) film at +2% biaxial strain: M changes"], "method": "Plane-wave PAW DFT in VASP 6.6.1 (a patched build, r10), at 0 K and without spin, in a neutral periodic cell, Ca₄Ti₄O₁₂. It has a cutoff of 600 eV, mostly the GW potentials, a correction for Pulay stress, and 16 k-points, moved a quarter of a step off Γ. The learned potential PET-MAD searched for distortions from 34 shaken starts, in 2 orientations, and PBEsol relaxed its lowest minimum. Each functional relaxed the atoms and the lattice itself, and went on downhill wherever a vibration at Γ was unstable, alone or with a strain, whose stiffness was taken from the learned potential. So only distortions with this cell's period were tried. The film is a bulk cell with no surfaces, which can stretch and shear out of its plane. Its strain is counted from the stress-free cell's lattice in the same functional, made cubic at its own volume, and is positive in tension. Force constants are by central differences: along all 57 directions in PBEsol, and along the soft and polar ones (11 in r²SCAN+rVV10 and 11 in the LDA) in the others, with PBEsol's between the rest. Optical permittivities and Born charges are by perturbation theory, which VASP doesn't have for meta-GGAs. So each permittivity that is labelled r²SCAN+rVV10 has that functional's structure and forces, but PBEsol's optical part and Born charges on that structure. For fields of 1 MV/cm, the atoms are relaxed at fixed strain under the field's forces on their zero-field Born charges, with the symmetry that the field leaves. Gaps are on a finer mesh through Γ. A hybrid's is for the r²SCAN+rVV10 structure, as PBEsol's gap there plus the hybrid's change from it on a coarse mesh. The dielectric-dependent hybrid is PBE0 with its share of exact exchange set to 1 over PBEsol's mean optical permittivity there.", "definitions": "Permittivities are relative and at fixed strain, for one domain with classical ions at 0 K, and have no part from moving walls, hopping defects or carriers. a, b and c are the conventional axes of the ideal perovskite structure, as this cell deforms them. Where it shears them, values along a, b and c are along the three perpendicular directions that lie nearest to them. A mean is a third of the trace. A numerical range is for every force constant being 0.1 eV/Å² stiffer or softer, and a permittivity is given as over a value where a direction that carries a dipole is too flat to resolve. The permittivity between two fields is the change in electric displacement over the change in field, each applied to the relaxed cell. An axis's soft mode is the lowest transverse vibration that gives at least a tenth of the ions' permittivity along it, or else the one that gives most. Where several give about a tenth, a slight change in the forces can change which that is. Even with no strain, a film's plane can split equal vibrations, and so their share. A negative frequency is an imaginary one. A polar distortion is one that allows a polarisation which the ions on their ideal sites wouldn't, and may be only a dopant's off-centring. Shifts are from the nearest ideal sites, less the anions' mean shift. Their polarisation has no part from the electrons, and includes that of the atoms that move around a dopant or vacancy, which isn't ferroelectricity. Space groups hold within 0.012 Å, and coordinations are Hoppe's effective ones. A cell's framework is the bonds of the cations on Ti's sites, up to 1.3 times each one's mean length. The cell counts as its phase while it keeps most of the ideal framework's bonds, gains few others, and keeps roughly its shape, so it may be tilted, distorted, or rebuilt around a dopant.", "known_errors": ["Against measurements, where the first method is judged by marks that were set beforehand. In these checks alone, a cell with any polar distortion counts as having a 1/ε of 0, since none of the measured crystals is ferroelectric.", "1/ε of titanates and KTaO₃ at room temperature, in r²SCAN+rVV10, PBEsol and the LDA: 5 values are off by a mean 46%, 61% and 32%, or with signs −43%, −61% and −12% (mark 20%). That misses. Scored again afterwards, with each polar cell's own permittivity: 5 values are off by a mean 36%, 42% and 32%, or with signs −33%, −41% and −12%.", "1/ε of rutile, titanates and BaZrO₃ under 50 K, in r²SCAN+rVV10, PBEsol and the LDA: 6 values are off by a mean 32%, 49% and 31%, or with signs −27%, −49% and −2.7% (mark 20%). That misses.", "1/ε between undoped oxides or their axes, in r²SCAN+rVV10, PBEsol and the LDA: 20 changes are off by 23%, 24% and 26% of their mean size (mark 50%); the sign is right in 20, 20 and 20 of 20 (mark 80%). That passes. Scored again afterwards, with each polar cell's own permittivity: 20 changes are off by 24%, 26% and 26% of their mean size; the sign is right in 20, 19 and 20 of 20.", "Whether a crystal, alloy or strained film is ferroelectric when cold, in r²SCAN+rVV10, PBEsol and the LDA: it's right in 17, 15 and 17 of 19 (mark 80%). That passes.", "Anatase's soft mode under strain, with no measurement on strained rutile, in r²SCAN+rVV10, PBEsol and the LDA: 3 changes are off by 113%, 121% and 62% of their mean size (mark 50%); the sign is right in 3, 3 and 3 of 3 (mark 100%). That misses.", "SrTiO₃'s permittivity between ±1 MV/cm at room temperature, from a fit that is probably extrapolated, and which of two directions in rutile a field lowers more, in r²SCAN+rVV10, PBEsol and the LDA: 1 value is off by 39%, 54% and 17%, or with signs 39%, 54% and 17% (mark 30%); the sign is right in 1, 1 and 1 of 1 (mark 100%). That misses.", "Undoped oxides' soft modes at room temperature, in r²SCAN+rVV10, PBEsol and the LDA: 11 values are off by a mean 17%, 27% and 15%, or with signs −14%, −27% and −9% (mark 15%). That misses.", "Lattice constants from rutile to RuO₂, IrO₂ and SnO₂, in r²SCAN+rVV10, PBEsol and the LDA: 6 changes are off by 10%, 17% and 16% of their mean size (mark 20%); the sign is right in 6, 6 and 6 of 6 (mark 100%). That passes.", "Undoped oxides' lattice constants at room temperature, in r²SCAN+rVV10, PBEsol and the LDA: 12 values are off by a mean 0.2%, 0.3% and 1.2%, or with signs −0.2%, −0.3% and −1.2% (mark 0.5%). That passes.", "Undoped oxides' optical permittivity, which for the first method is PBEsol's on its structure, in r²SCAN+rVV10, PBEsol and the LDA: 7 values are off by a mean 15%, 16% and 15%, or with signs 15%, 16% and 15% (mark 10%). That misses.", "Undoped oxides' gaps, mostly optical ones, in HSE06, the dielectric-dependent hybrid, r²SCAN+rVV10, PBEsol and the LDA: 18 values are off by a mean 8%, 6%, 29%, 42% and 40%, or with signs −2.6%, 3.0%, −29%, −42% and −40% (mark 10%); 11 changes are off by 38%, 20%, 38%, 48% and 43% of their mean size (mark 50%); the sign is right in 10, 11, 10, 9 and 10 of 11 (mark 80%). That passes.", "Undoped CaTiO₃'s permittivity in r²SCAN+rVV10 is about 290 to 590 along its axes, against a measured 170 at room temperature (quoted by Železný and others).", "A ferroelectric cell's permittivity is that of one frozen domain. So a dopant or strain that makes it more polar can lower it here, and yet raise it at room temperature, by bringing the Curie point nearer. No such permittivity has a check against measurements.", "A finer k-mesh moved a soft mode's force constant by up to 0.1 eV/Å² in rutile, anatase and SrTiO₃, which is about 3% of a permittivity of 100, and 30% of one of 1,000. Equivalent axes can differ by as much. Four cases were repeated whole on finer meshes, which moved their gaps by under 1%.", "In the first 63 repeats in Quantum ESPRESSO, with other potentials, PBEsol's 1/ε differed by a median 3%. Soft crystals differed more: KTaO₃'s permittivity was about 330 here and 2,500 there, and BaO's 109 and 75.", "The learned potential slightly favours polar forms. Of the first 135 cells that were searched again from another seed, two ended lower, by 1 and 4 meV per formula unit. "], "doubts": ["Some of these results are doubtful; see the notes after them."], "static_permittivity_normal_to_the_film": {"r²SCAN+rVV10": 218, "PBEsol": 226, "LDA": 154}, "static_permittivity_along_a_b_c": {"r²SCAN+rVV10": [234, 234, 72.9], "PBEsol": [225, 225, 66.8], "LDA": [152, 152, 105]}, "mean_static_permittivity": {"r²SCAN+rVV10": 180, "PBEsol": 172, "LDA": 137}, "principal_static_permittivities": {"r²SCAN+rVV10": [72.9, 218, 250], "PBEsol": [66.8, 224, 226], "LDA": [105, 151, 154]}, "optical_permittivity_along_a_b_c": {"PBEsol on the r²SCAN+rVV10 structure": [6.21, 6.21, 5.86], "PBEsol": [6.18, 6.18, 5.8], "LDA": [6.29, 6.29, 6.03]}, "normal to the film": {"static_permittivity's_numerical_range": {"r²SCAN+rVV10": [201, 237], "PBEsol": [208, 247], "LDA": [146, 163]}, "permittivity_between_fields_of_±1_MV_per_cm": {"r²SCAN+rVV10": 177, "PBEsol": 186, "LDA": 138}, "polarisation_gained_in_each_field_uC_per_cm2": {"r²SCAN+rVV10": [15.55, 15.55], "PBEsol": [16.41, 16.41], "LDA": [12.17, 12.17]}, "energy_stored_in_each_field_J_per_cm3": {"r²SCAN+rVV10": [6.87, 6.87], "PBEsol": [7.14, 7.14], "LDA": [5.74, 5.74]}}, "soft_mode_along_a_b_c_per_cm": {"r²SCAN+rVV10": [99, 99, 138], "PBEsol": [98, 98, 95], "LDA": [120, 120, 128]}, "its_share_of_the_ions'_permittivity": {"r²SCAN+rVV10": [0.51, 0.51, 0.4], "PBEsol": [0.47, 0.47, 0.11], "LDA": [0.43, 0.43, 0.64]}, "the_cell's_lowest_and_highest_optical_vibration_per_cm": {"PBEsol": [95, 783]}, "gap_eV": {"r²SCAN+rVV10": 2.98, "PBEsol": 2.61, "LDA": 2.55, "HSE06": 4.16, "dielectric-dependent hybrid": 4.1}, "dielectric-dependent_hybrid's_share_of_exact_exchange": 0.164, "space_group": {"r²SCAN+rVV10": "Pna2_1, with a polar distortion", "PBEsol": "Pna2_1, with a polar distortion", "LDA": "Pna2_1, with a polar distortion"}, "a_b_c_A": {"r²SCAN+rVV10": [3.812, 3.812, 3.885], "PBEsol": [3.806, 3.806, 3.88], "LDA": [3.766, 3.766, 3.842]}, "angles_deg": {"r²SCAN+rVV10": [90.0, 90.0, 92.2], "PBEsol": [90.0, 90.0, 92.2], "LDA": [90.0, 90.0, 92.3]}, "volume_per_formula_unit_A3": {"r²SCAN+rVV10": 56.41, "PBEsol": 56.16, "LDA": 54.46}, "mean_polar_shift_of_Ti_along_a_b_c_A": {"r²SCAN+rVV10": [0.0, 0.0, 0.098], "PBEsol": [0.0, 0.0, 0.106], "LDA": [0.0, 0.0, 0.077]}, "polarisation_of_the_ions'_shifts_by_formal_charges_uC_per_cm2": {"r²SCAN+rVV10": 14.3, "PBEsol": 15.5, "LDA": 11.6}, "mean_angle_at_the_anions_that_join_octahedra_deg": {"r²SCAN+rVV10": 154.1, "PBEsol": 153.6, "LDA": 153.1}, "as_a_film": {"normal_along_a_b_c": [0.71, 0.71, 0.0], "mean_stress_in_the_plane_GPa": {"r²SCAN+rVV10": 4.7, "PBEsol": 4.1, "LDA": 4.8}, "energy_over_the_stress-free_cell_meV_per_formula_unit": {"r²SCAN+rVV10": 30.5, "PBEsol": 25.8, "LDA": 31.1}}, "what_explains_them_in_r²SCAN+rVV10": {"by_element": {"Ca": {"mean_bond_A": 2.476, "shortest_bond_A": 2.337, "coordination": 7.6, "largest_shift_A": 0.27, "mean_PBEsol_born_charge_along_a_b_c_e": [2.44, 2.44, 2.45]}, "Ti": {"mean_bond_A": 1.956, "shortest_bond_A": 1.88, "coordination": 5.8, "largest_shift_A": 0.1, "mean_PBEsol_born_charge_along_a_b_c_e": [6.86, 6.86, 6.27]}, "O": {"largest_shift_A": 0.46, "mean_PBEsol_born_charge_along_a_b_c_e": [-3.1, -3.1, -2.91]}}, "framework's_bonds": {"ideal": 24, "lost": 0, "new": 0}, "valence_edge": {"over_the_mean_potential_at_the_oxygen_cores_eV": 121.82, "elements'_shares": {"O": 0.94}}, "conduction_edge": {"over_the_mean_potential_at_the_oxygen_cores_eV": 124.8, "elements'_shares": {"Ti": 0.94, "O": 0.05}}}, "changes": {"from": "perovskite CaTiO₃, as a (110) film at 0% biaxial strain", "1000 over the static permittivity normal to the film": {"r²SCAN+rVV10": 2.3, "PBEsol": 3.6, "LDA": 1.2, "methods_agree_on_the_sign": "yes"}, "1000 over the mean static permittivity": {"r²SCAN+rVV10": 3.4, "PBEsol": 5.0, "LDA": 1.9, "methods_agree_on_the_sign": "yes"}, "the permittivity between fields of ±1 MV/cm normal to the film": {"r²SCAN+rVV10": -22.0, "PBEsol": -37.0, "LDA": -11.0, "methods_agree_on_the_sign": "yes"}, "the gap, in eV": {"r²SCAN+rVV10": 0.18, "PBEsol": 0.22, "LDA": 0.17, "HSE06": 0.23, "dielectric-dependent hybrid": 0.27, "methods_agree_on_the_sign": "yes"}}, "r²SCAN+rVV10_structure": {"cell_A": [[3.738, 3.738, 0.0], [3.885, -3.885, 0.0], [0.0, 0.0, -7.77]], "fractional_positions": {"Ca": "0.9876 0.9540 0.4968; 0.0124 0.0460 0.9968; 0.5124 0.4540 0.4968; 0.4876 0.5460 0.9968", "Ti": "0.0039 0.4955 0.7414; 0.9961 0.5045 0.2414; 0.4961 0.9955 0.7414; 0.5039 0.0045 0.2414", "O": "0.0758 0.5195 0.5051; 0.9242 0.4805 0.0051; 0.2922 0.2907 0.7936; 0.4242 0.0195 0.5051; 0.2941 0.2924 0.2132; 0.5758 0.9805 0.0051; 0.2078 0.7907 0.7936; 0.2059 0.7924 0.2132; 0.7941 0.2076 0.7132; 0.7059 0.7076 0.7132; 0.7922 0.2093 0.2936; 0.7078 0.7093 0.2936"}}, "notes_on_the_results": {"doubts": ["In r²SCAN+rVV10, PBEsol and the LDA the cell is polar, so its permittivity may be a frozen ferroelectric's, and far from that at room temperature."]}, "run_times": ["a search with the learned potential PET-MAD, 2 runs (20 atoms): 93 to 126 s each on 16 vCPUs (AMD EPYC).", "PBEsol relaxation in VASP, 4 runs (20 atoms): 103 to 180 s each on 16 vCPUs (AMD EPYC, Intel Xeon).", "PBEsol forces on displaced atoms in VASP, 4 runs (20 atoms): 582 to 1,010 s each on 16 vCPUs (AMD EPYC, Intel Xeon).", "r²SCAN+rVV10 relaxation in VASP, 2 runs (20 atoms): 559 to 630 s each on 16 vCPUs (AMD EPYC).", "PBEsol permittivity and Born charges by perturbation theory in VASP, 3 runs (20 atoms): 492 to 872 s each on 16 vCPUs (AMD EPYC).", "r²SCAN+rVV10 forces on displaced atoms in VASP, 6 runs (20 atoms): 498 to 1,066 s each on 16 vCPUs (AMD EPYC, Intel Xeon).", "r²SCAN+rVV10 relaxation under constant forces in VASP (20 atoms): 1,137 s on 16 vCPUs (AMD EPYC).", "r²SCAN+rVV10 levels on a fine mesh in VASP (20 atoms): 389 s on 16 vCPUs (AMD EPYC).", "PBEsol relaxation under constant forces in VASP (20 atoms): 242 s on 16 vCPUs (AMD EPYC).", "PBEsol levels on a fine mesh in VASP, 3 runs (20 atoms): 107 to 149 s each on 16 vCPUs (AMD EPYC, Intel Xeon).", "LDA relaxation in VASP, 2 runs (20 atoms): 141 to 145 s each on 16 vCPUs (AMD EPYC, Intel Xeon).", "LDA forces on displaced atoms in VASP, 3 runs (20 atoms): 151 to 623 s each on 16 vCPUs (AMD EPYC).", "LDA permittivity and Born charges by perturbation theory in VASP (20 atoms): 585 s on 16 vCPUs (AMD EPYC).", "LDA relaxation under constant forces in VASP (20 atoms): 147 s on 16 vCPUs (AMD EPYC).", "LDA levels on a fine mesh in VASP (20 atoms): 163 s on 16 vCPUs (AMD EPYC).", "HSE06 single point in VASP, 2 runs (20 atoms): 299 to 455 s each on 32 vCPUs (AMD EPYC).", "dielectric-dependent hybrid single point in VASP (20 atoms): 348 s on 32 vCPUs (Intel Xeon)."]}